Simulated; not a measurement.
{"formula": "WPd3Pt4", "space_group": "I4/mmm", "property": "electric field gradients and quadrupole couplings", "method": {"name": "r²SCAN", "program": "our DFT code", "known_error": "These runs use's own PAW data, which differ from the ground state's."}, "notes": ["The gradients are for atoms at rest. Vzz is the tensor's principal value of largest size. A coupling is the size of eQVzz/h, for the isotope's tabulated quadrupole moment Q (Stone, IAEA, INDC(NDS)-0833, 2021). A site's number counts its element's sites in the structure's order.", "Spin–orbit coupling is left out, which can move the gradients at and beside W and Pt. In our tests it moved some heavy elements' by next to nothing, and Bi's in Bi₂Se₃ by over half.", "We haven't compared a gradient at W and Pt with measurement, so the known error doesn't cover it."], "caution": "Some of these results are doubtful; see the notes after them.", "structure": {"cell": {"a": 3.946, "c": 15.561}, "sites": [["W", "2a", 0, 0, 0], ["Pd", "2b", 0, 0, 0.5], ["Pd", "4e", 0, 0, 0.2523], ["Pt", "8g", 0, 0.5, 0.1195]], "relaxed_in": "r²SCAN", "starting_structure": "a calculated one from the Alexandria database"}, "values": {"sites": {"W": {"Vzz_1e21_V_per_m2": -8.04, "asymmetry": 0.0}, "Pd1": {"Vzz_1e21_V_per_m2": -7.07, "asymmetry": 0.0, "isotope": "105Pd", "quadrupole_coupling_size_MHz": 113, "highest_NQR_line_MHz": 33.9}, "Pd2": {"Vzz_1e21_V_per_m2": 0.51, "asymmetry": 0.0, "isotope": "105Pd", "quadrupole_coupling_size_MHz": 8.21, "highest_NQR_line_MHz": 2.46}, "Pt": {"Vzz_1e21_V_per_m2": -6.99, "asymmetry": 0.01, "Vzz_axis": "at right angles to c"}}}, "ground_state": {"method": "r²SCAN", "program": "our DFT code", "energy_above_hull_meV_per_atom": 21, "magnetic_order": "none"}, "notes_on_the_results": {"notes": ["Among the atoms of Pt, Vzz lies along 2 different directions.", "By Löwdin's projections in our DFT code, Pt's d orbitals hold 8.93 electrons, and dxy + dx²−y² − (dxz + dyz)/2 − dz² is −0.06, with z along the axis of Vzz. These counts move charge from anions to cations, so they compare only between sites with like neighbours, and to about 0.03 electron. A positive imbalance makes Vzz more positive, but uneven p orbitals, which aren't counted, often outweigh it.", "The gradient at Pd1, Pd2 and Pt is what is left of large parts that cancel. In our repeats of gradients over 0.3 × 10²¹ V/m² that passed our other checks, our DFT code's and VASP's sizes differed by over a quarter at 3 of 36 sites of Pd.", "At W, Pd1 and Pd2, a coarser mesh of k-points may change the gradient by up to a quarter, or by 0.04 × 10²¹ V/m² where it is small."]}, "run_times": {"this_property": ["Our DFT code, r²SCAN single point with electric field gradients (8 atoms, 3,087 k-points): 34 s on 4 vCPUs (Intel Xeon).", "Our DFT code, r²SCAN single point with electric field gradients on a coarser k-mesh as a check (8 atoms, 1,600 k-points): 53 s on 4 vCPUs (Intel Xeon).", "Our DFT code, r²SCAN single point (8 atoms, 800 k-points): 23 s on 4 vCPUs (AMD EPYC).", "Together these used 7.3 vCPU-minutes."]}}